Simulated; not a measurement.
{"formula": "La2Pd2O5", "space_group": "P4_2/m", "property": "quasiparticle band gap", "method": {"name": "G₀W₀ from r²SCAN, without phonons or spin–orbit coupling, but for the values that name the coupling", "program": "dft", "known_error": "In our tests on nine compounds of Fe, Co, Ni, Ru or Pt without moments, whose gaps are under 3 eV, G₀W₀ from r²SCAN missed the measured gap by 0.25 eV on average, and was usually too wide."}, "notes": ["For the gap with spin–orbit coupling, each band edge is moved as the coupling moves it in r²SCAN.", "Excitons absorb light below this gap: by some tens of meV in a covalent semiconductor, by up to several tenths of an eV in an oxide, and by 1 to 4 eV where molecular ions or separate groups, such as NO₂⁻ or VO₄³⁻, hold them.", "The DFT code gives the quasiparticle levels, and our own scripts extrapolate them in plane waves and k-points and interpolate them onto a denser mesh of k-points."], "structure": {"cell": {"a": 6.711, "c": 5.625}, "sites": [["La", "4j", 0.1078, 0.2632, 0], ["Pd", "4j", 0.4052, 0.6898, 0], ["O", "2e", 0, 0, 0.25], ["O", "8k", 0.2018, 0.5944, 0.2423]], "relaxed_in": "r²SCAN", "starting_structure": "a measured one from the Crystallography Open Database"}, "values": {"band_gap_eV": 2.67, "gap_type": "indirect", "valence_top_at": "X", "conduction_bottom_at": "Γ", "least_direct_gap_eV": 2.77, "least_direct_gap_at": "Γ", "numerical_error_eV": 0.06, "quasiparticle_weight_at_valence_top": 0.73, "quasiparticle_weight_at_conduction_bottom": 0.74, "gap_between_the_same_states_in_r²SCAN_eV": 1.48, "gap_between_the_same_states_with_bare_exchange_eV": 10.5, "band_gap_with_spin_orbit_eV": 2.62, "valence_top_with_spin_orbit_at": "M", "least_direct_gap_with_spin_orbit_eV": 2.72}, "ground_state": {"method": "r²SCAN", "program": "dft", "energy_above_hull_meV_per_atom": 0, "band_gap_eV": 1.47, "magnetic_order": "none"}, "notes_on_the_results": {"notes": ["On 64 k-points, with the screening and the empty bands cut off at 100 eV, G₀W₀'s gap is an unconverged 2.60 eV. Extrapolating the mesh, from 32 and 64 points, changes that by −0.01 eV. Extrapolating the basis, by runs with harder PAW files and cutoffs of up to 260 eV on a coarser mesh, and by a remainder that is fitted to higher cutoffs in small cells, changes it by +0.07 eV. The numerical error is about ±0.06 eV, mostly from the basis."]}, "run_times": {"this_property": ["G₀W₀@r²SCAN quasiparticle energies with their ground state, 2 runs (18 atoms): 42 s (32 k-points, 663 bands, 100 eV screening cutoff) and 45 s (2 k-points, 2,500 bands, 260 eV screening cutoff) on 16 vCPUs (AMD EPYC).", "G₀W₀@r²SCAN quasiparticle energies with their ground state (18 atoms, 64 k-points, 663 bands, 100 eV screening cutoff): 71 s on 60 vCPUs (Intel Xeon).", "G₀W₀@r²SCAN quasiparticle energies with their ground state, 3 runs (18 atoms, 2 k-points): from 15 s (663 bands, 100 eV screening cutoff) to 56 s (1,307 bands, 165 eV screening cutoff) on 4 vCPUs (AMD EPYC), summing to 98 s.", "r²SCAN single point with band energies, 2 runs (18 atoms, 36 k-points): 11 s (bands at 1 k-point) and 14 s (bands at 12 k-points) on 4 vCPUs (AMD EPYC).", "r²SCAN+SOC single point with band energies (18 atoms, 36 k-points, with a search for the band edges over many further k-points): 17 s on 16 vCPUs (AMD EPYC).", "Together these used 1.8 vCPU-hours."]}}